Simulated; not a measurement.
{"film": "amorphous Ga–Zn oxide (Ga:Zn = 1:2)", "defect": "an oxygen vacancy", "method": "Plane-wave PAW DFT in VASP 6.6.1, with the potentials In_d, Ga_d_GW, Zn, O and H, at 450 eV, in a periodic amorphous cell of about 72 metal atoms, made self-consistent at the one k-point (¼, ¼, ¼). Each run begins with a rough one in PBEsol, which in a charged cell gives a BRMIX warning, as it starts from neutral atoms. Every run is a single point at a structure that r²SCAN relaxed in our DFT code, in a cell that a learned potential had quenched. A defect's structure is a minimum from a search about one site. It needn't be the lowest there, nor its charge the stable one. The cell has one defect for about 100 O, and a uniform background cancels any charge. Its O are matched to the perfect film's by the least movement, which also names any vacant site, and a distance from the defect is from the nearest of that site and its H. r²SCAN and LAK are meta-GGAs, and HSE06 is a screened hybrid. A hyperfine coupling, as ESR or ENDOR sees it, is between the cell's one unpaired electron and a nucleus, with the atoms at rest, scalar relativity and no spin–orbit coupling. It has an isotropic (Fermi contact) part and a dipolar one, and its principal values include both. The core's polarisation is included for O, and left out for the metals. The nuclear g-factors are 5.586 for ¹H, −0.758 for ¹⁷O, 1.231 for ¹¹⁵In, 1.344 for ⁶⁹Ga and 0.350 for ⁶⁷Zn, from PySCF's table. An atom's spin is that within its own sphere, so the atoms' spins add up to less than one, and H's small sphere holds only about 37% of a neutral H atom's. The spread is the share of the atoms over which the spin lies, by the participation ratio of their spins' sizes. The pattern's standard deviation is that in field of all the ESR lines together, resolved splittings included, from the couplings of all the cell's In, Ga and H, taken as those isotopes, over all directions, at a g of 2 and in a much greater field. It isn't one line's width, and where one nucleus gives most of it, ESR may see separate lines. In, Ga and Zn count as bonded to O within 2.65, 2.35 and 2.5 Å, and to H within 2.45, 2.2 and 2.25, and H to O within 1.3.", "film's_making": "The film is modelled by 7 cubic, periodic and stoichiometric cells of 156 atoms, with no surface and no hydrogen of their own. A learned potential cooled each from a melt, at 30 K/ps from 1,900 to 700 K, at no pressure. Most compositions were cooled more slowly, but those like this one then tend to crystallise. 1 more of this film's cells was dropped for beginning to crystallise. r²SCAN relaxed the cells to zero pressure, though a cube keeps a shear stress of about 1 GPa, and aged them: it put a vacancy (neutral, and +2) or a proton at each O, or a hydride beside each metal atom, relaxed, undid that and relaxed again, and kept any form that was over 0.04 eV lower with no O–O or metal–metal bond. A wider search can still find lower ones. A sputtered or ALD film isn't made so, and its structure may differ.", "known_errors": "Such a form is almost never the stable one, and many sites have none. Of about 2,100, 99% lay over the mean of the two neighbouring charges in HSE06, and a neutral H atom by 1.7 to 3.2 eV. In eight small radicals in r²SCAN, each element's largest principal values were on average within 3% of those of PySCF with all electrons. In another, whose spin lies in a p orbital of O, r²SCAN's isotropic part there was 50% too large, and HSE06's 4%. At a Zn with spin in its d shell, the core's term that is left out can exceed the isotropic coupling. In six defects' cells in r²SCAN, four k-points moved the largest isotropic coupling by at most 3%, though in three the gap closed, so a larger cell, which wasn't tried, might not hold the electron so. LAK's and HSE06's values are at r²SCAN's structure, and would differ at their own. No second code has repeated a film.", "lab_check": "Against the largest principal values at ten nuclei, of interstitial Zn in ZnSe, H in CaF₂, muonium in MgO and the radicals ZnH, GaO and InO, HSE06's median miss was 5%, with eight within 30%, which passes our bars of 15% and three quarters. r²SCAN's was 5%, and LAK's 6%. But the only Ga and In among them, in GaO and InO, were 46 and 68% too small in HSE06, 30 and 44% in r²SCAN, and 10 and 12% in LAK. We found no measured coupling of a vacancy, or in a film.", "series": "Hyperfine couplings: oxygen vacancies in amorphous Ga–Zn oxide (Ga:Zn = 1:2)", "cell": {"name": "cell 2, site 95", "atoms_with_no_defect": "Ga24 Zn48 O84", "side_Å": 12.45, "film's_density_g/cm³": 5.14}, "charge": "+1", "metals_about_the_vacant_site_in_the_perfect_film": "GaZn2", "atoms_within_4_Å_of_the_defect_or_described_below,_by_their_numbers_in_this_cell,_xyz_in_Å": "the vacant site: 0.00 0.00 0.00; Ga 3: 1.00 -0.14 1.36; Zn 69: -0.41 -1.82 -0.75; Zn 43: 0.98 1.95 -0.81; O 153: 1.78 1.64 0.91; O 95: 0.20 -1.18 -2.53; O 148: -0.60 -1.89 2.09; O 83: 2.32 -1.40 1.29; Ga 21: 1.38 0.24 -2.90; O 128: 0.43 1.78 -2.65; O 89: -1.22 2.10 2.11; O 73: 0.76 0.30 3.15; O 72: -2.26 -2.27 -0.64; O 124: 2.75 0.83 -1.70; O 131: -0.12 3.43 -0.22; Ga 11: -1.72 2.94 0.57; O 92: -2.95 1.87 -0.27; O 112: 0.41 -3.60 0.02; O 147: 2.67 -2.07 -1.47; Zn 40: 2.41 -2.98 0.17; O 97: -2.80 0.12 -2.62; Zn 56: -2.44 -1.52 2.57; Ga 10: 0.13 2.00 3.35; Zn 51: 3.76 -1.48 2.52", "electrons": "one more than O²⁻, OH⁻, H⁻ and H₂ need", "spin's_spread": {"r²SCAN": 0.047, "LAK": 0.047, "HSE06": 0.039}, "atom_with_the_most_spin_in_its_sphere": {"r²SCAN": "Ga 3", "LAK": "Ga 3", "HSE06": "Ga 3"}, "nuclei,_which_are_any_H_and_the_atoms_with_the_most_spin_or_contact_density": [{"nucleus": "⁶⁹Ga of atom 3", "neighbours": "O at 1.82, 1.86 and 1.99 Å; nearest metal Zn at 3.02 Å", "from_the_defect_Å": 1.7, "in_the_perfect_film": "O at 1.81, 1.82, 1.84 and 1.99 Å; nearest metal Zn at 2.79 Å", "moved_from_there_Å": 0.17, "spin_in_s,_p_and_d": {"r²SCAN": "0.093 0.092 0.006", "LAK": "0.094 0.090 0.004", "HSE06": "0.098 0.096 0.008"}, "isotropic_coupling_MHz": {"r²SCAN": 1794, "LAK": 1834, "HSE06": 1862}, "principal_values_MHz": {"r²SCAN": [1733, 1736, 1913], "LAK": [1770, 1773, 1960], "HSE06": [1798, 1801, 1987]}}, {"nucleus": "¹⁷O of atom 153", "neighbours_(and_how_many_O_each_metal_has)": "Zn at 1.93 Å (4 O), Zn at 1.97 Å (4 O), Ga at 1.99 Å (3 O), Zn at 2.28 Å (5 O)", "from_the_defect_Å": 2.59, "in_the_perfect_film": "Zn at 1.94 Å (4 O), Ga at 1.99 Å (4 O), Zn at 2.04 Å (5 O), Zn at 2.11 Å (5 O)", "moved_from_there_Å": 0.16, "spin_in_s,_p_and_d": {"r²SCAN": "0.006 0.060 0.000", "LAK": "0.007 0.064 0.000", "HSE06": "0.007 0.060 0.000"}, "isotropic_coupling_MHz": {"r²SCAN": -58.6, "LAK": -59.7, "HSE06": -59.3}, "principal_values_MHz": {"r²SCAN": [-46.6, -46.7, -82.4], "LAK": [-47.9, -48.2, -82.9], "HSE06": [-47.1, -47.2, -83.6]}}, {"nucleus": "⁶⁷Zn of atom 69", "neighbours": "O at 1.91, 1.98 and 2.11 Å; nearest metal Ga at 3.05 Å", "from_the_defect_Å": 2.01, "in_the_perfect_film": "O at 1.90, 1.92, 2.06 and 2.25 Å; nearest metal Ga at 3.15 Å", "moved_from_there_Å": 0.15, "spin_in_s,_p_and_d": {"r²SCAN": "0.027 0.027 0.009", "LAK": "0.026 0.027 0.010", "HSE06": "0.029 0.028 0.008"}, "isotropic_coupling_MHz": {"r²SCAN": 124, "LAK": 112, "HSE06": 125}, "principal_values_MHz": {"r²SCAN": [117, 119, 135], "LAK": [105, 107, 124], "HSE06": [118, 120, 137]}}, {"nucleus": "¹⁷O of atom 148", "neighbours_(and_how_many_O_each_metal_has)": "Ga at 1.84 Å (4 O), Zn at 1.94 Å (4 O), Zn at 2.04 Å (4 O)", "from_the_defect_Å": 2.88, "in_the_perfect_film": "Ga at 1.81 Å (4 O), Zn at 1.92 Å (4 O), Zn at 1.99 Å (4 O)", "moved_from_there_Å": 0.14, "spin_in_s,_p_and_d": {"r²SCAN": "0.007 0.045 0.000", "LAK": "0.008 0.049 0.000", "HSE06": "0.008 0.043 0.000"}, "isotropic_coupling_MHz": {"r²SCAN": -66.4, "LAK": -68.8, "HSE06": -66.2}, "principal_values_MHz": {"r²SCAN": [-57.4, -57.6, -84.2], "LAK": [-59.7, -60.0, -86.7], "HSE06": [-57.5, -57.7, -83.5]}}, {"nucleus": "⁶⁷Zn of atom 51", "neighbours": "O at 1.90, 1.90, 1.98 and 2.22 Å; nearest metal Ga at 2.84 Å", "from_the_defect_Å": 4.76, "in_the_perfect_film": "O at 1.89, 1.91, 1.99 and 2.21 Å; nearest metal Ga at 2.84 Å", "moved_from_there_Å": 0.04, "spin_in_s,_p_and_d": {"r²SCAN": "0.004 0.004 0.004", "LAK": "0.004 0.004 0.004", "HSE06": "0.004 0.004 0.002"}, "isotropic_coupling_MHz": {"r²SCAN": 19.6, "LAK": 18.0, "HSE06": 18.2}, "principal_values_MHz": {"r²SCAN": [18.0, 19.2, 21.5], "LAK": [16.4, 17.6, 19.9], "HSE06": [17.0, 17.8, 20.0]}}, {"nucleus": "⁶⁷Zn of atom 43", "neighbours": "O at 1.92, 1.93, 1.94 and 2.28 Å; nearest metal Ga at 2.72 Å", "from_the_defect_Å": 2.33, "in_the_perfect_film": "O at 1.95, 1.97, 1.98, 2.11 and 2.38 Å; nearest metal Ga at 2.68 Å", "moved_from_there_Å": 0.41, "spin_in_s,_p_and_d": {"r²SCAN": "-0.001 0.001 0.008", "LAK": "-0.002 0.000 0.008", "HSE06": "-0.001 0.002 0.006"}, "isotropic_coupling_MHz": {"r²SCAN": -6.5, "LAK": -9.8, "HSE06": -4.9}, "principal_values_MHz": {"r²SCAN": [-4.2, -6.7, -8.7], "LAK": [-7.3, -10.1, -12.1], "HSE06": [-2.6, -5.2, -6.8]}}], "ESR_pattern's_standard_deviation_mT": {"whole": {"r²SCAN": 71.7, "LAK": 73.4, "HSE06": 74.5}, "without_the_nucleus_that_adds_most": {"r²SCAN": 0.9, "LAK": 0.7, "HSE06": 0.8}}, "run_times": ["r²SCAN single point with spin, and hyperfine couplings, in VASP (155 atoms): 1,320 s on 16 vCPUs (AMD EPYC).", "LAK single point with spin, and hyperfine couplings, in VASP (155 atoms): 1,657 s on 16 vCPUs (Intel Xeon).", "HSE06 single point with spin, and hyperfine couplings, in VASP (155 atoms): 3,247 s on 32 vCPUs (Intel Xeon)."]}